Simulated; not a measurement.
{"formula": "Y2Ni3B6", "space_group": "Cmmm", "property": "magnetic ground state among collinear orders", "method": {"name": "r²SCAN", "program": "dft", "known_error": "On metals of V to Ni other than oxides and halides in our tests, it told rightly whether a magnet has a net moment or is an antiferromagnet in 82 of 96, made strong magnets' net moments 14% too large on average, and gave moments to 13 of 22 that have no magnetic order. Its competing phases and elements may have used any of our builds. Put on one zero, their energies agreed within 0.13 meV per atom in nine of ten, but about one magnetic run in fifty ended in another state."}, "notes": ["The moments are spins alone, and a site's is that within a sphere whose radius is about 0.4 of its atom's shortest bond.", "A label such as Ni1 counts that element's sites, in the structure's order.", "The polarisation is averaged over about 0.1 eV.", "Moments that are too large can reverse the polarisation's sign, as they do in iron.", "In our tests r²SCAN made most magnetic metals' net moments too large, a few by over half. A weak moment can be several times too large, and even a large one may not be real."], "caution": "Some of these results are doubtful; see the notes after them.", "values": {"magnetic_order": "ferromagnetic", "kind_of_order_is_decided_in_this_method": true, "net_moment_μB_per_formula_unit": 0.57, "magnetisation_T": 0.058, "site_moments_μB": {"Ni1": 0.31, "Ni2": 0.13}, "spin_polarisation_at_fermi_level_percent": 17, "list_of_orders": [{"order": "parallel spins", "energy_meV_per_magnetic_atom": 0}, {"order": "spins opposed in all of the Ni1–Ni1 pairs at 5.79 Å", "energy_meV_per_magnetic_atom": 3.5}, {"order": "spins opposed in half of the Ni1–Ni1 pairs at 5.79 Å", "energy_meV_per_magnetic_atom": 3.9}, {"order": "no moments", "energy_meV_per_magnetic_atom": 11.1}]}, "structure": {"cell": {"a": 7.707, "b": 8.642, "c": 3.46}, "sites": [["Y", "4i", 0, 0.2245, 0], ["Ni", "2c", 0.5, 0, 0.5], ["Ni", "4g", 0.2738, 0, 0], ["B", "4h", 0.1134, 0, 0.5], ["B", "8q", 0.2345, 0.351, 0.5]], "relaxed_in": "r²SCAN", "starting_structure": "a calculated one, made by putting other elements into a structure from the Materials Project or the Crystallography Open Database and relaxing it with the learned potential PET-OMat"}, "ground_state": {"method": "r²SCAN", "program": "dft", "energy_above_hull_meV_per_atom": 8}, "notes_on_the_results": {"notes": ["By their coarse meshes of k-points, the list's energies can be several meV off.", "DFT often gives a metal weak moments that the real one lacks, so this one's may not be real.", "This is the lowest state found from eight collinear starts. The list's distances and energies, per magnetic atom, are from rougher runs with fewer k-points, on the structure relaxed from parallel spins. With the full k-points, and relaxed only where that promised a gain, the best other state lies 4.2 meV per magnetic atom higher. The atoms that count as magnetic here are 1/3 of the Ni."]}}